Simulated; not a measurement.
{"material": "amorphous La₄₅Te₅₅ oxide", "nominal_atomic_percent": {"La": 16.22, "O": 63.96, "Te": 19.82}, "how_its_cells_were_made": "The learned potential PET-MAD-S 1.6 cooled 6 melts of about 99 atoms (starting temperature 3400 to 3800 K) at 75 to 83 K/ps, with its pressure corrected to DFT's, to 45% of their starting temperature, and then to 300 K in a few ps. VASP, in r²SCAN+rVV10 without spin, then relaxed each glass's atoms and volume at 0 K. Springs kept the hot anions from pairing. So fast a quench leaves more disorder than a real glass has, and the composition may really crystallise or unmix.", "cell": "Number 2 of 6. One cell's values scatter about the glass's.", "atoms_in_the_cell": {"La": 16, "O": 64, "Te": 20}, "structure": {"method": "A learned potential's quench, last relaxed in r²SCAN+rVV10 by our DFT code.", "cubic_cell_side_angstrom": 11.764, "positions_angstrom": {"La": [[4.35, 9.8, 10.1], [2.96, 0.87, 6.03], [1.07, 3.47, 9.4], [0.7, 6.73, 3.97], [3.46, 5.49, 11.26], [9.27, 1.35, 8.09], [5.01, 11.45, 2.1], [2.17, 3.23, 2.57], [4.36, 6.71, 3.16], [6.8, 9.72, 5.14], [5.53, 3.58, 8.82], [3.06, 8.99, 6.52], [6.23, 3.73, 1.66], [10.78, 9.94, 5.85], [8.4, 0.72, 2.88], [7.2, 0.45, 11.02]], "O": [[4.62, 1.55, 7.62], [6.42, 8.94, 11.03], [9.85, 7.06, 3.62], [5.37, 8.92, 1.96], [1.38, 10.64, 5.55], [3.9, 1.8, 1.57], [6.55, 11.4, 3.82], [0.85, 1.27, 1.68], [11.62, 4.6, 2.59], [2.01, 10.42, 10.75], [1.34, 5.6, 7.86], [5.61, 5.85, 9.91], [8.51, 3.13, 6.52], [2.56, 6.81, 5.8], [1.48, 8.44, 8.35], [8.64, 4.53, 2.28], [4.81, 10.81, 6.39], [6.92, 1.52, 1.29], [6.3, 6.41, 0.73], [1.07, 1.03, 9.6], [4.91, 11.71, 11.43], [9.16, 10.14, 3.92], [7.42, 4.26, 11.3], [6.12, 10.82, 8.8], [7.08, 7.72, 3.61], [6.97, 1.52, 8.72], [5.3, 7.86, 5.84], [8.57, 8.06, 5.93], [1.27, 2.39, 7.09], [4.38, 7.99, 8.39], [2.81, 9.97, 1.59], [5.76, 4.94, 4.03], [5.02, 5.37, 7.13], [4.18, 2.57, 4.6], [10.55, 7.67, 10.72], [8.88, 2.25, 10.22], [7.47, 10.59, 1.21], [10.75, 10.99, 1.95], [10.11, 2.31, 3.41], [3.31, 3.97, 9.36], [3.41, 11.48, 3.91], [1.23, 1.84, 4.5], [5.13, 2.88, 11.16], [11.59, 8.99, 3.55], [10.91, 0.65, 6.33], [1.03, 5.85, 10.76], [11.76, 7.71, 6.18], [2.74, 10.97, 8.18], [4.1, 4.93, 1.66], [10.55, 3.46, 8.22], [6.93, 2.55, 3.81], [2.67, 5.09, 4.03], [0.55, 4.78, 5.48], [11.39, 2.5, 11.31], [9.64, 1.15, 0.74], [9.07, 11.1, 9.67], [10.48, 9.25, 8.12], [8.49, 10.65, 7.02], [10.26, 4.84, 10.63], [3.32, 7.99, 11.39], [2.09, 7.14, 1.86], [2.35, 3.36, 0.07], [2.59, 8.79, 4.07], [7.85, 4.89, 8.55]], "Te": [[8.3, 6.74, 4.62], [7.22, 6.06, 10.86], [5.74, 7.03, 7.52], [7.0, 8.72, 1.05], [0.19, 7.16, 8.0], [5.83, 3.37, 5.07], [6.05, 0.31, 7.38], [3.56, 1.85, 11.46], [1.85, 10.47, 3.58], [11.69, 2.35, 5.75], [9.6, 3.17, 11.66], [1.89, 8.62, 0.64], [10.0, 4.17, 3.49], [1.14, 10.98, 9.18], [10.08, 9.32, 2.48], [11.17, 6.23, 11.64], [9.27, 4.61, 7.39], [8.72, 9.6, 8.62], [2.36, 4.97, 6.06], [11.47, 0.61, 0.42]]}}, "density": {"method": "The volume that VASP's r²SCAN+rVV10 gave after the learned potential's quench.", "known_error": "It was 4% from the measured density (root mean square) in 45 oxide glasses and dense films.", "g_per_cm3": 5.91}, "thermal_conductivity": {"method": "Calculated by the harmonic theory of Allen and Feldman, in r²SCAN+rVV10 without spin, by our plane-wave PAW DFT code. That relaxed the cell's atoms again at its volume, to 0.003 eV/Å, and found its force constants by perturbation theory, at 500 eV and Γ. They were interpolated to 4×4×4 wavevectors, with the long-ranged forces of the Born charges. A mode's diffusivity sums its couplings to the others by the heat flux, and we gave that sum's delta function a Gaussian's standard deviation of 0.8 meV, which is four spacings of the lower half of the modes. The modes have Bose–Einstein statistics, and the structure is frozen at every temperature. Anharmonicity, the long free paths of sound waves, any electrons' heat and a film's interfaces are left out.", "known_error": "It usually reads low, and it failed its check on films. For about 55 bulk oxide glasses at room temperature, it gave a median 0.8 of the measured value, and 0.65 to 1.1 for eight in ten. About a quarter of those were measured as diffusivities, which we multiplied by our own heat capacities. For 19 oxide and nitride films the median was 0.8 too, but that range was 0.5 to 1.6, and it predicted the changes between one laboratory's films no better than assuming none. In–Zn and In–Ga–Zn oxides read 0.45 to 0.75, and no oxide of Hf or Zr could be checked. Other temperatures are nearly unchecked, and the cold values can be much lower still, as Si₃N₄'s was at 100 K.", "at_300_k_w_per_m_k": 0.522, "along_x_y_and_z_at_300_k_w_per_m_k": [0.487, 0.59, 0.489], "by_temperature_w_per_m_k": {"100 K": 0.328, "150 K": 0.408, "200 K": 0.46, "250 K": 0.497, "300 K": 0.522, "400 K": 0.554, "500 K": 0.571, "600 K": 0.582}}, "dielectric_response": {"method": "Perturbation theory in r²SCAN+rVV10 by our DFT code, on a shifted 2×2×2 mesh, with the ions' part from the harmonic modes at Γ. One soft mode can dominate that part in a cell.", "known_error": "These weren't themselves checked against measurements. In 356 oxide cells both constants were a median 2% above those of a method in VASP, whose static constant erred by about 25% against measured oxides. That one was 1.6 to 1.8 times too high for five of nine films with much La or Zr, and only 0.4 to 0.6 of the four highest measured constants, those of Nb₂O₅, SrTa₂O₆, LaLuO₃ and a bismuth borate.", "electronic_dielectric_constant": 4.25, "static_dielectric_constant": 21.0, "mean_born_charges_e": {"La": 4.3, "O": -2.19, "Te": 3.58}}, "run_times": ["r²SCAN+rVV10 relaxation, perturbation theory with a field and Allen–Feldman sums in our DFT code (100 atoms): 732 s on 16 vCPUs (AMD EPYC)."]}